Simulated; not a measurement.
{"formula": "NiPd6Pt2", "space_group": "C2/m", "property": "magnetic ground state among collinear orders", "method": {"name": "r²SCAN", "program": "dft", "known_error": "On metals of V to Ni other than oxides and halides in our tests, it told rightly whether a magnet has a net moment or is an antiferromagnet in 82 of 96, made strong magnets' net moments 14% too large on average, and gave moments to 13 of 22 that have no magnetic order. Its competing phases and elements may have used any of our builds. Put on one zero, their energies agreed within 0.13 meV per atom in nine of ten, but about one magnetic run in fifty ended in another state."}, "notes": ["The moments are spins alone, and a site's is that within a sphere whose radius is about 0.4 of its atom's shortest bond.", "A label such as Pd1 counts that element's sites, in the structure's order.", "The values with spin–orbit coupling rest on a further run, with no atom moved and the spins started along c. All the others leave it out.", "Moments that are too large can reverse the polarisation's sign, as they do in iron.", "In our tests r²SCAN made most magnetic metals' net moments too large, a few by over half. A weak moment can be several times too large, and even a large one may not be real."], "caution": "Some of these results are doubtful; see the notes after them.", "structure": {"cell": {"a": 8.639, "b": 3.898, "c": 8.242, "beta": 108.14}, "sites": [["Ni", "2a", 0, 0, 0], ["Pd", "4i", 0.0039, 0, 0.6725], ["Pd", "4i", 0.3273, 0, 0.1072], ["Pd", "4i", 0.3413, 0, 0.7858], ["Pt", "4i", 0.333, 0, 0.4459]], "relaxed_in": "r²SCAN", "starting_structure": "a calculated one from the Alexandria database"}, "values": {"magnetic_order": "ferromagnetic", "kind_of_order_is_decided_in_this_method": true, "net_moment_μB_per_formula_unit": 3.41, "magnetisation_T": 0.3, "site_moments_μB": {"Ni": 1.25, "Pd1": 0.27, "Pd2": 0.33, "Pd3": 0.27, "Pt": 0.3}, "spin_polarisation_at_fermi_level_percent": -39, "with_spin_orbit": {"sizes_of_spin_moments_μB": {"Ni": 1.24, "Pd": 0.24, "Pt": 0.22}, "net_spin_moment_μB_per_formula_unit": 2.98}, "without_it_on_the_same_k_points": {"sizes_of_spin_moments_μB": {"Ni": 1.25, "Pd": 0.29, "Pt": 0.29}, "net_spin_moment_μB_per_formula_unit": 3.38}, "list_of_orders": [{"order": "parallel spins", "energy_meV_per_magnetic_atom": 0}, {"order": "spins opposed in none of the Ni–Ni pairs at 3.90 Å, none at 4.74 Å and half at 8.24 Å", "energy_meV_per_magnetic_atom": 14.8}, {"order": "spins opposed in none of the Ni–Ni pairs at 3.90 Å, none at 4.74 Å and all at 8.24 Å", "energy_meV_per_magnetic_atom": 29}, {"order": "spins opposed in all of the Ni–Ni pairs at 3.90 Å, half at 4.74 Å and none at 8.24 Å", "energy_meV_per_magnetic_atom": 51}]}, "ground_state": {"method": "r²SCAN", "program": "dft", "energy_above_hull_meV_per_atom": 40}, "notes_on_the_results": {"notes": ["By their coarse meshes of k-points, the list's energies can be several meV off.", "The polarisation is averaged over about 0.1 eV, and is negative since it favours the minority spin.", "This is the lowest state found from ten collinear starts. The list's distances and energies, per Ni, are from rougher runs with fewer k-points, on the structure relaxed from parallel spins. With the two compared states relaxed and with the full k-points, the best other state of short period (spins opposed in none of the pairs at 3.90 Å, none at 4.74 Å and all at 8.24 Å) lies 29 meV per Ni higher. An order that turns over less often, as with two layers up and two down, or unevenly, as with one spin in four, lies closer to parallel spins, at +18.0 meV per Ni with the full k-points, but isn't counted as the best other state. The list leaves out further states, from +51 up."]}}